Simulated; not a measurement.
{"formula": "KPu4Cl12", "space_group": "Im-3", "property": "plasma frequency and Fermi velocity", "method": {"name": "r²SCAN+U (U = 1 eV on Pu)", "program": "The DFT code and BoltzTraP2 26.3.1", "known_error": "In our tests on 28 metals, its plasma frequencies missed the measured ones by 13% in the median and were mostly too high, most of all in the magnets Fe and FeSn, at 1.7 and 2.6 times the measured."}, "notes": ["BoltzTraP2 interpolated the bands from 171 irreducible k-points. The sums over the Fermi surface are at 300 K, without spin–orbit coupling, averaged over magnetic domains. The plasma frequency is Drude's, unscreened. All electrons are taken to have one mean free path λ, which isn't calculated. Correlations that make electrons heavier are left out.", "In reality an actinide's 5f bands are much changed by spin–orbit coupling and by correlation, which are left out, so these figures are only a rough guide wherever those bands reach the Fermi level.", "These figures depend on the U, and this method can leave a real Mott insulator metallic.", "These are the figures of the magnetic order that is given, and can change much with that order.", "The remaining notes are on the crystal's structure and ground state.", "r²SCAN+U can choose the wrong magnetic order, or give one to a crystal that really has none."], "caution": "Some of these results are doubtful; see the notes after them.", "structure": {"cell": {"a": 10.479}, "sites": [["K", "2a", 0, 0, 0], ["Pu", "8c", 0.25, 0.25, 0.25], ["Cl", "24g", 0, 0.1759, 0.291]], "relaxed_in": "r²SCAN+U (U = 1 eV on Pu)", "starting_structure": "a calculated one from the Alexandria database"}, "values": {"plasma_frequency_eV": 0.46, "rms_fermi_velocity_1e5_m_per_s": 0.65, "resistivity_times_mean_free_path_1e-16_ohm_m2": 161, "spin_polarisation_of_current_percent": 100}, "ground_state": {"method": "r²SCAN+U", "program": "dft", "energy_above_hull_meV_per_atom": 63, "magnetic_order": "ferromagnetic", "kind_of_order_is_decided_in_this_method": false}, "notes_on_the_results": {"notes": ["The mean plasma frequency is 0.46 eV for the majority spin and 0.00 eV for the minority spin, which add in squares. In these sums the two spins have 0.65 and 0.00 states per eV and atom. With one relaxation time, the current's spin polarisation is 100%, in favour of the majority spin.", "A plasma frequency under 0.2 eV may be mostly the k-mesh's noise.", "The remaining notes are on the crystal's structure and ground state.", "The ground state's moments on plutonium are the spins alone, without the orbital moments that spin–orbit coupling brings. The real moments on plutonium, and their order, may be quite different, or they may vanish.", "The magnetic order is undecided, since the lowest states are too close to rank with confidence.", "An order of the f orbitals strains the crystal by up to 0.3% and shifts atoms by up to 0.01 Å, which is averaged out in the structure that is given.", "The ground state's Fermi level lies less than 0.1 eV above a gap of about 1.3 eV, with 1 electron between them for every 17 atoms.", "The crystal comes out as a metal with its U, which suits insulators: a U favours moments, and an order of charges or orbitals that would open a gap can be missed."]}, "run_times": {"this_property": ["r²SCAN+U single point with band energies, 5 runs (17 atoms, 192 k-points, spin-polarised): from 3.1 min (bands at 27 k-points) to 7.2 min (bands at 320 k-points) on 16 vCPUs (Intel Xeon), summing to 24 min.", "BoltzTraP2, band interpolation and Boltzmann transport, 3 runs (17 atoms, 6 bands): from 3 s (27 irreducible k-points) to 3 s (171 irreducible k-points) on 4 vCPUs, summing to 9 s.", "Together these used 6.3 vCPU-hours."]}}